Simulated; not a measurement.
{"formula": "NaAlMo2O8", "space_group": "C2/c", "property": "refractive index and optical absorption", "method": {"name": "r²SCAN by independent particles, moved to HSE06's gap, without excitons, local fields, phonons or spin–orbit coupling", "program": "dft", "known_error": "In our tests on 54 crystals with direct gaps over 1.2 eV, it missed the refractive index measured below the gap by 3% on average, while Abbe numbers were about a quarter too high, and absorption near the edge was often only half the measured."}, "notes": ["The onsets share the error of HSE06's gap. In our tests on 35 oxides of early transition metals to which it gave over 4 eV, HSE06's gap was always wider than the measured one, mostly an edge of absorption, by 1.0 eV on average.", "Coordinates of k are in the reciprocal axes of the conventional cell.", "The remaining notes are on the crystal's structure and ground state.", "In a wide-gap oxide of Ti, V, Nb, Ta, Mo or W, the gap in r²SCAN is typically 0 to 15% below the measured edge of absorption, by our tests."], "structure": {"cell": {"a": 9.636, "b": 5.238, "c": 13.313, "beta": 90.49}, "sites": [["Na", "4e", 0, 0.0755, 0.25], ["Al", "4a", 0, 0, 0], ["Mo", "8f", 0.1736, 0.4655, 0.6189], ["O", "8f", 0.0731, 0.1769, 0.6126], ["O", "8f", 0.0952, 0.3001, 0.0426], ["O", "8f", 0.1518, 0.0903, 0.4202], ["O", "8f", 0.171, 0.4172, 0.2396]], "relaxed_in": "r²SCAN", "starting_structure": "a measured one from the Crystallography Open Database"}, "values": {"refractive_index_at_long_wavelengths": 1.91, "electronic_permittivity": 3.64, "refractive_index_at_589_nm": 1.95, "refractive_index_at_589_nm_by_polarisation": {"nearly perpendicular to the bc plane": 1.93, "along b": 1.95, "at 3° from c": 1.97}, "birefringence_at_long_wavelengths": 0.038, "birefringence_at_589_nm": 0.04, "abbe_number": 30, "onset_of_direct_absorption_at_1_per_μm_eV": 5.53, "onset_above_band_gap_eV": 0.21, "onset_of_direct_absorption_at_10_per_μm_eV": 5.64, "direct_absorption_at_589_nm_per_μm": 0, "efficiency_of_an_ideal_solar_cell_0.5_μm_thick_by_direct_absorption_percent": 0.0}, "ground_state": {"method": "r²SCAN", "program": "dft", "energy_above_hull_meV_per_atom": 0, "magnetic_order": "none"}, "notes_on_the_results": {"notes": ["Every transition is moved up by 1.09 eV, which makes the least direct gap 5.43 eV, as in HSE06. The band gap in HSE06 is 5.32 eV, and without phonons nothing is absorbed between the two.", "The transition across r²SCAN's least direct gap, at the zone-boundary point k = (0.5, 0.5, 0), is forbidden or nearly so: its Kane energy 2|p|²/m is under 0.01 eV. The first transition at that point whose mean Kane energy is 1 eV or more lies 0.55 eV higher.", "The polarisations' onsets lie close together: their spread, from where one reaches 1 per μm to where all do, is 0.04 eV.", "Up to 12 eV, the mean ε₂, smoothed, has peaks of 6.9 at 6.0 eV and 4.6 at 8.4 eV."]}, "run_times": {"this_property": ["HSE06 single point with band energies (24 atoms, 24 k-points, bands at 3 k-points): 51 s on 16 vCPUs (AMD EPYC).", "r²SCAN single point with independent-particle optics, 2 runs (24 atoms, 60 k-points): 32 s (1 k-point for the optics, 62 empty bands) and 8.1 min (92 empty bands) on 4 vCPUs (AMD EPYC).", "Together these used 48 vCPU-minutes."]}}